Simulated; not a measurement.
{"formula": "AgBi2US6", "space_group": "R3", "property": "magnetic ground state among collinear orders", "method": {"name": "r²SCAN+rVV10", "program": "dft", "known_error": "On compounds of Ce, Yb and the actinides in our tests, it told rightly whether a magnet has a net moment or is an antiferromagnet in 29 of 41, and gave moments to 30 of 43 that have no magnetic order. Its competing phases and elements may have used any of our builds. Put on one zero, their energies agreed within 0.13 meV per atom in nine of ten, but about one magnetic run in fifty ended in another state."}, "notes": ["The moments are spins alone, and a site's is that within a sphere whose radius is about 0.4 of its atom's shortest bond.", "A label such as S1 counts that element's sites, in the structure's order.", "The values with spin–orbit coupling rest on a further run, with no atom moved and the spins started along c. All the others leave it out. A small change in an actinide's spin doesn't show that the coupling matters little.", "A partly filled 5f shell has several states in r²SCAN, and a calculation can end in one that is up to 0.1 eV per atom above the lowest, with another gap and another ranking of the magnetic orders.", "The moments on uranium are the spins alone, without the orbital moment, which opposes the spin and is usually as large or larger. The real moments on uranium, and their order, may be quite different, or they may vanish.", "r²SCAN puts the filled 5f levels of uranium too high and the empty ones too low, so the real gap may be much wider than r²SCAN's.", "The ground state's two gaps alone don't show whether spin–orbit coupling has inverted the bands.", "With spin–orbit coupling a gap in r²SCAN+rVV10 is usually too narrow, unless the bands are inverted, so it needn't be nearer the real one than the gap without."], "caution": "Some of these results are doubtful; see the notes after them.", "values": {"magnetic_order": "antiferromagnetic", "kind_of_order_is_decided_in_this_method": true, "net_moment_μB_per_formula_unit": 0.0, "site_moments_μB": {"U": [1.22, -1.22], "S1": [0.04, -0.04], "S2": [0.04, -0.04]}, "with_spin_orbit": {"sizes_of_spin_moments_μB": {"U": 1.1}}, "without_it_on_the_same_k_points": {"sizes_of_spin_moments_μB": {"U": 1.22}}, "list_of_orders": [{"order": "the ground state's order (spins opposed in none of the U–U pairs at 6.94 Å and all at 7.26 Å)", "energy_meV_per_magnetic_atom": -0.8}, {"order": "spins opposed in 2/3 of the U–U pairs at 6.94 Å and 1/3 at 7.26 Å", "energy_meV_per_magnetic_atom": -0.3}, {"order": "spins opposed in 2/3 of the U–U pairs at 6.94 Å and 2/3 at 7.26 Å", "energy_meV_per_magnetic_atom": -0.1}, {"order": "parallel spins", "energy_meV_per_magnetic_atom": 0}]}, "structure": {"cell": {"a": 6.936, "c": 18.153}, "sites": [["Ag", "3a", 0, 0, 0], ["Bi", "3a", 0, 0, 0.208], ["Bi", "3a", 0, 0, 0.7168], ["U", "3a", 0, 0, 0.5187], ["S", "9b", 0.0076, 0.6287, 0.7762], ["S", "9b", 0.0166, 0.3035, 0.6103]], "relaxed_in": "r²SCAN+rVV10", "starting_structure": "a calculated one from the Alexandria database"}, "ground_state": {"method": "r²SCAN+rVV10", "program": "dft", "energy_above_hull_meV_per_atom": 48}, "notes_on_the_results": {"notes": ["By their coarse meshes of k-points, the list's energies can be several meV off.", "The lowest orders that were compared lie within 1 meV per magnetic atom of each other, so in this method the crystal would order only below about 10 K, if at all, unless other pairs of spins couple more strongly.", "Spins are parallel out to 6.94 Å, and opposed in all of the U–U pairs at 7.26 Å and in all at 10.04 Å. The spins form alternating (001) layers, 6.1 Å apart. With its spins parallel, the net moment is 1.00 μB per formula unit, which counts the spin outside the spheres too.", "This is the lowest state found from five collinear starts. The list's distances and energies, per U, are from rougher runs with fewer k-points, on the structure relaxed from parallel spins. With the full k-points, and relaxed only where that promised a gain, this state lies 0.8 meV per U below parallel spins. Relaxing this order promised next to no gain, so its structure is the one to which the parallel start relaxed. The list leaves out the state without moments, which lies at +638."]}}